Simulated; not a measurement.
{"formula": "Sc4NbRh5", "space_group": "P4/mmm", "property": "orbital make-up of the electronic states", "method": {"name": "r²SCAN, with Löwdin's projections of the states", "program": "our DFT code", "known_error": "In our tests on 61 crystals, our DFT code and VASP agreed within 0.05 eV on a centre and 1 point on a share nine times in ten, but another choice of orbitals often changes a share by 10 to 60% of itself, and typically moves a centre by 0.1 eV, or by 0.3 for an early metal's d and 0.7 for a metal's p."}, "notes": ["Our DFT code projects the states on free atoms' orbitals, made orthogonal by Löwdin's method, and our own script averages over energy, so counts and shares are approximate.", "A shell's centre is the mean energy of the middle 80% of its filled states, over all its element's atoms, and its marks are the means around their 10% and 90% points. Its count includes its share of the bonds, so a formally empty shell has one too.", "Energies are from the Fermi level, and states are counted down to −12 eV, or −17 for Sc 3d and Nb 4d. A shell may have gaps between its marks, so its centre is a mean and needn't be a level. Weight in a distant band can pull a mark far out, and the centre too.", "Densities of states are of both spins, and are converged to about 5%, except beside narrow peaks and in dips. Those at the Fermi level are averaged over about 0.1 eV, so beside a steep edge they take in its tail.", "The rest of the states lies in shells that aren't named, such as most elements' outer s, or in no orbital, as between the atoms. Most metals' empty p shells aren't projected on, so their neighbours' counts and shares take in part of that weight.", "The d shell of Sc is wide enough to take in part of the neighbours' states, so its weight in the filled states and at the Fermi level can be too high."], "values": {"filled_shells": {"Sc 3d": {"electrons_per_atom": 1.8, "centre_eV": -2.76, "lower_mark_eV": -4.3, "upper_mark_eV": -0.7}, "Nb 4d": {"electrons_per_atom": 4.1, "centre_eV": -2.9, "lower_mark_eV": -4.9, "upper_mark_eV": -0.3}, "Rh 4d": {"electrons_per_atom": 8.4, "centre_eV": -3.04, "lower_mark_eV": -4.3, "upper_mark_eV": -1.7}}, "states_at_the_fermi_level_per_eV_per_atom": 0.59, "mean_states_per_eV_per_atom_in_ranges_from_the_fermi_level": {"−1.5 to 0 eV": 0.45, "−0.3 to 0 eV": 0.56, "0 to 0.3 eV": 0.6, "0 to 1.5 eV": 0.91}, "shares_at_the_fermi_level_percent": {"Rh 4d": 39, "Nb 4d": 28, "Sc 3d": 17, "the rest": 16}, "states_at_the_fermi_level_per_eV_per_atom_of_its_element": {"Sc 3d": 0.25, "Nb 4d": 1.65, "Rh 4d": 0.45}}, "structure": {"cell": {"a": 3.151, "c": 16.497}, "sites": [["Sc", "2g", 0, 0, 0.2016], ["Sc", "2g", 0, 0, 0.4004], ["Nb", "1a", 0, 0, 0], ["Rh", "1d", 0.5, 0.5, 0.5], ["Rh", "2h", 0.5, 0.5, 0.1], ["Rh", "2h", 0.5, 0.5, 0.3002]], "relaxed_in": "r²SCAN", "starting_structure": "a calculated one from the Alexandria database"}, "ground_state": {"method": "r²SCAN", "program": "our DFT code", "energy_above_hull_meV_per_atom": 51, "magnetic_order": "none"}, "notes_on_the_results": {"notes": ["Within 1.5 eV of the Fermi level the density of states, per eV and atom and averaged over about 0.1 eV, is highest (1.33) at the upper end of that range. Within 1.5 eV of the Fermi level it is lowest (0.35) at −0.65 eV."]}, "run_times": {"this_property": ["Our DFT code, r²SCAN single point with density of states (10 atoms, 363 k-points, 1,764-point k-mesh for the density of states): 19 s on 16 vCPUs (AMD EPYC)."]}}